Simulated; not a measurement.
{"material": "amorphous Si₈₇Al₁₃ oxynitride with 18% N", "family": "silicate glasses and oxynitrides", "design": {"base": "Si", "second": "Al", "second_percent": 13, "third": null, "third_percent": 0, "fourth": null, "fourth_percent": 0, "nitrogen": 18}, "nominal_atomic_percent": {"Al": 4.68, "N": 11.51, "O": 52.45, "Si": 31.35}, "method": "One cell of this glass, which learned potentials quenched from the melt and DFT then relaxed. One cell's values scatter about the glass's. Springs kept the hot anions from pairing. So fast a quench leaves more disorder than a real glass has, and the composition may really crystallise or unmix. VASP then calculated the cells in r²SCAN+rVV10 at one k-point, without spin. A cell counts as relaxed if no force is over 0.15 eV/Å. A learned potential proposes how the ions follow a strain or a field, and directions in which it slides are pinned. That can leave one cell's modulus a fifth too high. The moduli are Voigt's averages, an upper bound. Neighbours are counted within 1.32 times the cation's usual distance to its three nearest anions, and their means are over the cations. The mean bond length averages each kind of bond's median. The formation energy is from the elements' crystals and molecules, whose runs had their own cutoff and k-meshes, with no correction. The electrons' responses are plain r²SCAN's. The spectrum is of independent electrons on a finer mesh, with the empty bands raised by HSE06's shift. Tauc's line is fitted where α is 30,000 to 200,000 per cm, and no gap is given where it ends well below the cells' lowest transitions. The index is at 633 nm, from ε∞ in a finite field, with that spectrum's dispersion.", "check_against_measurements": {"summary": "Against measurements on dense films and bulk glasses of oxides and oxynitrides, this method's mean error, and its root-mean-square error in a change, were: density 1% low and 5% (45 cases); Young's modulus 18% low and 21% (29 cases); index 1% high and 3% (34 cases); dielectric constant κ 3% low and 37% (76 cases); Tauc gap 13% low and 23% (31 cases, and 1 with no value). Over amorphous materials of all sorts, they were 1% high and 2% for 50 bond lengths, and 1% high and 13% for 53 coordination numbers. No formation energy or thermal conductivity was compared.", "properties": {"density": {"bar": "met", "least_change_taken_as_resolved": "12%"}, "Young's modulus": {"bar": "missed, with an error in a change of 21% (23% among films), against a bar of 11% and 64% for predicting no change", "least_change_taken_as_resolved": "26%"}, "refractive index": {"bar": "missed, with an error in a change of 4.1% among films, against a bar of 3.5% and 19% for predicting no change", "least_change_taken_as_resolved": "7%"}, "dielectric constant κ": {"bar": "missed, with an error in a change of 37% (45% among films), against a bar of 15% and 90% for predicting no change", "least_change_taken_as_resolved": "57%"}, "Tauc gap": {"bar": "missed, with an error in a change of 23%, against a bar of 9% and 39% for predicting no change", "least_change_taken_as_resolved": "26%"}, "mean bond length": {"bar": "missed, with an error in a change of 2.7% among films, against a bar of 2% and 22% for predicting no change", "least_change_taken_as_resolved": "4%"}, "mean coordination number": {"bar": "missed, with an error in a change of 13% (15% among films), against a bar of 10% and 69% for predicting no change", "least_change_taken_as_resolved": "17%"}}}, "atoms_in_the_cell": {"Al": 5, "N": 11, "O": 51, "Si": 30}, "density_g_per_cm3": 2.588, "youngs_modulus_gpa": 117.422, "mean_coordination": 4.0, "mean_bond_length_angstrom": 1.666, "formation_energy_ev_per_atom": -2.606, "static_dielectric_constant": 4.971, "refractive_index": 1.607, "tauc_gap_ev": 6.261, "bulk_modulus_gpa": 68.77, "shear_modulus_gpa": 48.305, "electronic_dielectric_constant": 2.545, "hse06_gap_between_levels_at_gamma_ev": 5.458, "failures": [], "structure_from_the_learned_potential": {"cubic_cell_side_angstrom": 10.791, "positions_angstrom": {"Al": [[1.217, 6.621, 1.377], [1.249, 3.501, 6.128], [5.093, 6.743, 8.207], [9.792, 8.015, 1.263], [9.586, 5.159, 10.485]], "N": [[2.741, 3.161, 4.939], [6.054, 8.192, 7.517], [6.298, 9.993, 5.112], [0.843, 7.233, 8.316], [4.084, 2.496, 7.519], [9.473, 1.295, 3.493], [7.896, 3.616, 4.418], [4.837, 10.716, 2.681], [7.462, 0.05, 1.225], [7.974, 7.951, 1.312], [8.588, 9.811, 3.651]], "O": [[10.548, 3.077, 5.3], [0.44, 9.888, 4.235], [7.125, 5.504, 2.426], [4.209, 8.573, 5.503], [7.857, 5.313, 10.702], [8.122, 9.862, 7.479], [3.601, 3.137, 2.085], [4.18, 7.154, 9.568], [8.079, 8.048, 5.535], [2.776, 4.907, 8.654], [4.246, 9.227, 0.257], [4.897, 1.534, 5.061], [9.788, 0.321, 6.01], [1.161, 5.225, 2.334], [9.94, 5.213, 8.805], [5.355, 4.233, 0.195], [6.503, 7.841, 3.462], [4.592, 10.554, 7.064], [2.605, 0.996, 3.424], [9.642, 9.529, 0.375], [5.287, 1.741, 0.662], [7.342, 3.16, 9.533], [9.005, 6.137, 4.063], [6.047, 5.366, 8.671], [6.301, 1.091, 8.428], [8.726, 7.56, 8.542], [3.282, 6.829, 7.064], [10.511, 3.88, 0.463], [1.515, 2.794, 7.757], [9.839, 6.455, 6.49], [3.874, 0.476, 9.373], [5.358, 3.985, 5.608], [8.961, 1.329, 8.34], [1.807, 7.699, 4.813], [2.598, 9.238, 2.891], [10.655, 9.914, 8.198], [0.409, 7.923, 2.449], [6.765, 1.22, 3.201], [7.454, 2.941, 6.92], [7.18, 9.244, 9.812], [1.974, 9.433, 9.638], [2.659, 0.251, 0.909], [9.604, 3.949, 2.832], [1.057, 2.745, 2.641], [2.075, 9.181, 6.981], [3.203, 2.913, 10.151], [5.367, 7.054, 1.205], [1.312, 5.196, 6.509], [7.346, 5.566, 6.082], [10.47, 6.6, 0.45], [2.741, 7.123, 0.92]], "Si": [[4.288, 3.072, 0.579], [5.939, 0.697, 1.65], [4.194, 2.832, 5.79], [4.133, 7.583, 0.295], [1.289, 8.674, 3.622], [8.014, 9.402, 0.394], [2.799, 8.076, 6.048], [0.295, 3.96, 1.933], [9.863, 10.679, 4.472], [8.208, 0.415, 2.743], [9.439, 10.771, 7.562], [5.363, 9.306, 6.408], [2.839, 3.249, 8.561], [2.551, 2.62, 3.301], [6.742, 7.077, 2.023], [7.535, 2.135, 8.326], [1.167, 8.944, 8.32], [4.722, 0.988, 8.098], [9.443, 2.846, 4.204], [6.966, 4.0, 5.821], [8.557, 6.522, 5.581], [7.352, 8.871, 4.367], [7.511, 8.639, 8.33], [1.964, 5.972, 7.724], [6.628, 4.577, 9.964], [5.57, 0.413, 4.176], [3.168, 10.236, 10.371], [3.143, 10.669, 2.416], [10.002, 6.625, 8.087], [8.264, 4.893, 3.346]]}}, "structure_relaxed_by_dft": {"cubic_cell_side_angstrom": 10.771, "positions_angstrom": {"Al": [[1.209, 6.604, 1.383], [1.245, 3.494, 6.122], [5.052, 6.727, 8.167], [9.772, 7.999, 1.258], [9.566, 5.145, 10.458]], "N": [[2.731, 3.169, 4.938], [6.038, 8.163, 7.488], [6.305, 9.992, 5.109], [0.851, 7.221, 8.31], [4.073, 2.494, 7.509], [9.468, 1.294, 3.478], [7.879, 3.603, 4.409], [4.831, 10.698, 2.682], [7.456, 0.053, 1.204], [7.96, 7.934, 1.311], [8.576, 9.791, 3.625]], "O": [[10.531, 3.078, 5.289], [0.438, 9.859, 4.252], [7.102, 5.492, 2.423], [4.208, 8.56, 5.474], [7.84, 5.319, 10.679], [8.099, 9.841, 7.472], [3.592, 3.136, 2.09], [4.17, 7.154, 9.545], [8.086, 8.043, 5.522], [2.773, 4.898, 8.655], [4.24, 9.222, 0.265], [4.908, 1.556, 5.049], [9.745, 0.334, 5.994], [1.16, 5.198, 2.325], [9.924, 5.194, 8.777], [5.344, 4.232, 0.198], [6.482, 7.83, 3.46], [4.582, 10.539, 7.044], [2.608, 0.994, 3.444], [9.627, 9.501, 0.355], [5.273, 1.74, 0.662], [7.333, 3.162, 9.523], [8.999, 6.124, 4.043], [6.016, 5.353, 8.643], [6.289, 1.088, 8.427], [8.709, 7.538, 8.528], [3.297, 6.81, 7.056], [10.481, 3.856, 0.449], [1.504, 2.786, 7.751], [9.854, 6.469, 6.468], [3.858, 0.483, 9.358], [5.349, 4.0, 5.615], [8.948, 1.322, 8.343], [1.806, 7.666, 4.805], [2.583, 9.219, 2.887], [10.637, 9.892, 8.165], [0.398, 7.901, 2.45], [6.76, 1.225, 3.178], [7.439, 2.924, 6.909], [7.145, 9.205, 9.794], [1.963, 9.427, 9.63], [2.645, 0.264, 0.919], [9.584, 3.939, 2.819], [1.049, 2.721, 2.636], [2.092, 9.157, 6.972], [3.19, 2.911, 10.144], [5.35, 7.039, 1.202], [1.322, 5.188, 6.503], [7.368, 5.554, 6.079], [10.446, 6.576, 0.451], [2.724, 7.12, 0.912]], "Si": [[4.278, 3.07, 0.586], [5.931, 0.689, 1.64], [4.185, 2.842, 5.782], [4.122, 7.575, 0.294], [1.282, 8.649, 3.622], [7.995, 9.377, 0.384], [2.807, 8.054, 6.029], [0.29, 3.934, 1.919], [9.839, 10.658, 4.461], [8.205, 0.417, 2.718], [9.414, 10.751, 7.548], [5.36, 9.291, 6.39], [2.83, 3.238, 8.554], [2.545, 2.619, 3.308], [6.725, 7.067, 2.021], [7.524, 2.129, 8.321], [1.172, 8.932, 8.305], [4.71, 0.988, 8.083], [9.426, 2.837, 4.197], [6.958, 3.995, 5.818], [8.565, 6.519, 5.565], [7.345, 8.859, 4.355], [7.484, 8.609, 8.31], [1.966, 5.963, 7.723], [6.609, 4.58, 9.942], [5.569, 0.424, 4.174], [3.154, 10.231, 10.362], [3.138, 10.652, 2.423], [9.992, 6.615, 8.07], [8.245, 4.88, 3.337]]}}, "run_times": ["melt and quench on the learned potential PET-MAD-S 1.6 (with VASP's single points, to correct its pressure), 6 runs (97 to 100 atoms): 7,084 to 8,339 s each on 4 vCPUs (AMD EPYC).", "r²SCAN+rVV10 relaxation in VASP, 6 runs (97 to 100 atoms): 214 to 1,899 s each on 16 vCPUs (AMD EPYC).", "r²SCAN response to a field in VASP, 4 runs (97 to 100 atoms): 757 to 1,329 s each on 16 vCPUs (AMD EPYC, Intel Xeon).", "r²SCAN+rVV10 force constants in VASP, 4 runs (97 to 100 atoms): 547 to 1,158 s each on 16 vCPUs (AMD EPYC).", "r²SCAN+rVV10 elastic constants in VASP, 6 runs (97 to 100 atoms): 609 to 1,145 s each on 16 vCPUs (AMD EPYC).", "HSE06 levels in VASP, 4 runs (97 to 100 atoms): 92 to 154 s each on 16 vCPUs (AMD EPYC, Intel Xeon).", "r²SCAN optical spectrum in VASP, 4 runs (97 to 100 atoms): 398 to 680 s each on 16 vCPUs (AMD EPYC, Intel Xeon)."]}